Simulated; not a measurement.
{"formula": "Sc5Rh4Ga", "space_group": "P4/mmm", "property": "orbital make-up of the electronic states", "method": {"name": "r²SCAN, with Löwdin's projections of the states", "program": "our DFT code", "known_error": "In our tests on 61 crystals, our DFT code and VASP agreed within 0.05 eV on a centre and 1 point on a share nine times in ten, but another choice of orbitals often changes a share by 10 to 60% of itself, and typically moves a centre by 0.1 eV, or by 0.3 for an early metal's d and 0.7 for a metal's p."}, "notes": ["Our DFT code projects the states on free atoms' orbitals, made orthogonal by Löwdin's method, and our own script averages over energy, so counts and shares are approximate.", "A shell's centre is the mean energy of the middle 80% of its filled states, over all its element's atoms, and its marks are the means around their 10% and 90% points. Its count includes its share of the bonds, so a formally empty shell has one too.", "Energies are from the Fermi level, and states are counted down to −12 eV, or −17 for Sc 3d, Ga 4s and Ga 4p. A shell may have gaps between its marks, so its centre is a mean and needn't be a level. Weight in a distant band can pull a mark far out, and the centre too.", "Densities of states are of both spins, and are converged to about 5%, except beside narrow peaks and in dips. Those at the Fermi level are averaged over about 0.1 eV, so beside a steep edge they take in its tail.", "The rest of the states lies in shells that aren't named, such as most elements' outer s, or in no orbital, as between the atoms. Most metals' empty p shells aren't projected on, so their neighbours' counts and shares take in part of that weight.", "The d shell of Sc is wide enough to take in part of the neighbours' states, so its weight in the filled states and at the Fermi level can be too high."], "values": {"filled_shells": {"Sc 3d": {"electrons_per_atom": 1.8, "centre_eV": -2.6, "lower_mark_eV": -4.3, "upper_mark_eV": -0.7}, "Rh 4d": {"electrons_per_atom": 8.4, "centre_eV": -2.97, "lower_mark_eV": -4.1, "upper_mark_eV": -1.8}, "Ga 4s": {"electrons_per_atom": 1.2, "centre_eV": -6.68, "lower_mark_eV": -8.6, "upper_mark_eV": -3.1}, "Ga 4p": {"electrons_per_atom": 2.5, "centre_eV": -2.6, "lower_mark_eV": -5.9, "upper_mark_eV": -0.7}}, "states_at_the_fermi_level_per_eV_per_atom": 0.32, "mean_states_per_eV_per_atom_in_ranges_from_the_fermi_level": {"−1.5 to 0 eV": 0.41, "−0.3 to 0 eV": 0.27, "0 to 0.3 eV": 0.45, "0 to 1.5 eV": 0.83}, "shares_at_the_fermi_level_percent": {"Sc 3d": 43, "Rh 4d": 32, "Ga 4p": 7, "Ga 4s": 1, "the rest": 17}, "states_at_the_fermi_level_per_eV_per_atom_of_its_element": {"Sc 3d": 0.28, "Rh 4d": 0.26, "Ga 4s": 0.036, "Ga 4p": 0.23}}, "structure": {"cell": {"a": 3.227, "c": 16.303}, "sites": [["Sc", "1a", 0, 0, 0], ["Sc", "2g", 0, 0, 0.1963], ["Sc", "2g", 0, 0, 0.392], ["Rh", "2h", 0.5, 0.5, 0.0983], ["Rh", "2h", 0.5, 0.5, 0.2962], ["Ga", "1d", 0.5, 0.5, 0.5]], "relaxed_in": "r²SCAN", "starting_structure": "a calculated one from the Open Quantum Materials Database"}, "ground_state": {"method": "r²SCAN", "program": "our DFT code", "energy_above_hull_meV_per_atom": 9, "magnetic_order": "none"}, "notes_on_the_results": {"notes": ["Within 1.5 eV of the Fermi level the density of states, per eV and atom and averaged over about 0.1 eV, is highest (1.47) at the upper end of that range. Within 1.5 eV of the Fermi level it is lowest (0.26) at −0.10 eV."]}, "run_times": {"this_property": ["Our DFT code, r²SCAN single point with density of states (10 atoms, 363 k-points, 1,600-point k-mesh for the density of states): 16 s on 16 vCPUs (AMD EPYC)."]}}